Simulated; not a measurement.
{"material": "Cu₂As on β-Ga₂O₃(100)", "family": "contacts to zinc oxide and gallium oxide", "design": {"semiconductor": "beta-Ga2O3", "face": "(100)", "contact": "Cu2As"}, "name": "Cu₂As on β-Ga₂O₃(100)", "semiconductor": "beta-Ga2O3", "semiconductor_face": "(100)", "contact": "Cu2As", "contact_structure": "relaxed from COD 1527863", "contact_space_group": "P4/nmm", "spin": "none, so any magnetic order is left out", "terminating_element": null, "segregated_element": null, "method": "Periodic cells of alternating semiconductor and contact, each with two interfaces and its own orientation of the contact, which takes the strain. The learned potential PET-MAD chose each cell's endings and arrangement. The DFT code then relaxed all but the semiconductor's middle in r²SCAN (PAW, 480 eV). A barrier joins r²SCAN's Fermi level to the bulk's HSE06 band edges through the electrostatic potential in that middle. It and the interface energy are means of the cell's two interfaces. The interface energy is against the bulk semiconductor and the strained contact, whose strain energy is the learned potential's, at the chemical potentials given, which are in the middle of any range that is left free, and against the pure element for any added atoms. That with no reservoir has each cell at the potentials that favour it least, of those that the two crystals allow. A relaxation has settled once its forces are under 0.12 eV/Å and the next step promises under 0.03 eV, or once they are under 0.35 eV/Å and two steps have gained under 0.03 eV.", "check_against_measurements": {"summary": "This method failed its comparison with measurements on such contacts. Against published electron barriers of 28 contacts on ZnO and β-Ga₂O₃, it was 0.57 eV off (root mean square), and 0.28 eV too low on average. The difference between two contacts was 0.75 eV off, which is worse than the 0.25 eV of predicting none, as it makes barriers vary with the metal far more than measured ones do. Compounds and interface energies are unchecked. That comparison came before the search was made to favour stoichiometric faces, and a rerun of most of its cases was still worse than predicting none. The calculated gaps of ZnO and β-Ga₂O₃ are only 2.50 and 4.19 eV, against a measured 3.35 (as quoted in Allen's thesis, University of Canterbury, 2008) and 4.88 (as quoted by Mock et al., Physical Review B 96, 245205, 2017), so hole barriers are probably too low. So these values are this method's, and aren't known to be a real contact's.", "properties": {}}, "notes": ["arsenic's chemical potential is against its layers as r²SCAN relaxed them, which lie much further apart than in grey arsenic", "every interface is clean and at 0 K; the search lets the outer 3 to 4 Å of each crystal mix, which for a reactive metal can take up most or all of the contact, as that may be only 11 Å thick", "the search is short and can miss the lowest arrangement, and the barriers have no image lowering or band bending", "the k-mesh is shifted to leave out the zone's centre, so states at a band's very edge aren't sampled; a negative barrier means that the Fermi level lies in the band, and its size is rough", "in choosing the cells, any more or less O than a stoichiometric face has was priced at whichever end of the semiconductor's range of chemical potentials favours it least"], "caution": "Some of these results are doubtful; see the notes after them.", "electron_barrier_eV": 0.97, "hole_barrier_eV": 3.22, "hse06_band_gap_eV": 4.19, "interface_energy_J_per_m2": 1.17, "interface_energy_with_no_reservoir_J_per_m2": 1.17, "values_are": "means over the cells", "cells_without_a_result": 0, "barrier_standard_error_eV": 0.19, "barrier_standard_error_is": "from the 0.27 eV by which such a contact's cells usually scatter", "chemical_potentials_against_the_elements_eV": {"Ga": -2.61, "O": -1.74, "Cu": 0.01, "As": 0.01}, "cells": [{"contact_face": "(001)", "contact_strains_percent": [1.7, -2.8], "area_angstrom2": 70.6, "formula": "As30Cu57Ga64O96", "electron_barrier_eV": 0.91, "hole_barrier_eV": 3.28, "interface_energy_J_per_m2": 1.13, "rough_electron_barriers_at_the_semiconductors_upper_and_lower_faces_from_the_field_in_its_middle_eV": [0.82, 1.0], "k_mesh": [4, 4, 1], "largest_force_eV_per_angstrom": 0.093, "relaxation_settled": true, "thickest_mixed_layer_angstrom": 0.0, "contact_atoms": 87, "contact_atoms_over_3.6_angstrom_from_the_semiconductors": 70, "structure_from_the_learned_potential": {"lattice_angstrom": [[6.077, 5.808, 0.0], [-6.077, 5.808, 0.0], [1.084, -0.434, 42.389]], "species": ["Cu", "Cu", "Cu", "Cu", "Cu", "Cu", "Cu", "Cu", "Cu", "Cu", "As", "Cu", "As", "As", "As", "As", "Cu", "Cu", "O", "O", "O", "O", "O", "O", "O", "Ga", "Ga", "O", "Ga", "Ga", "Ga", "Ga", "Ga", "Ga", "O", "O", "O", "O", "O", "O", "O", "O", "Ga", "Ga", "Ga", "Ga", "Ga", "Ga", "Ga", "Ga", "O", "O", "O", "O", "O", "O", "O", "O", "O", "O", "O", "O", "O", "O", "O", "O", "Ga", "Ga", "Ga", "Ga", "Ga", "Ga", "Ga", "Ga", "O", "O", "O", "O", "O", "O", "O", "O", "Ga", "Ga", "Ga", "Ga", "Ga", "Ga", "Ga", "Ga", "O", "O", "O", "O", "O", "O", "O", "O", "O", "O", "O", "O", "O", "O", "O", "O", "Ga", "Ga", "Ga", "Ga", "Ga", "Ga", "Ga", "Ga", "O", "O", "O", "O", "O", "O", "O", "O", "Ga", "Ga", "Ga", "Ga", "Ga", "Ga", "Ga", "Ga", "O", "O", "O", "O", "O", "O", "O", "O", "O", "O", "O", "O", "O", "O", "O", "O", "Ga", "Ga", "Ga", "Ga", "Ga", "Ga", "Ga", "Ga", "O", "O", "O", "O", "O", "O", "O", "O", "Ga", "Ga", "Ga", "Ga", "Ga", "Ga", "Ga", "Ga", "O", "O", "O", "O", "O", "O", "O", "O", "As", "Cu", "Cu", "As", "As", "As", "Cu", "As", "Cu", "Cu", "Cu", "Cu", "Cu", "Cu", "Cu", "Cu", "Cu", "Cu", "Cu", "As", "As", "As", "As", "As", "Cu", "Cu", "Cu", "Cu", "Cu", "Cu", "Cu", "Cu", "Cu", "Cu", "As", "As", "As", "As", "As", "Cu", "Cu", "Cu", "Cu", "Cu", "Cu", "Cu", "Cu", "Cu", "Cu", "As", "As", "As", "As", "As", "Cu", "Cu", "Cu", "Cu", "Cu", "Cu", "Cu", "Cu", "Cu", "Cu", "As", "As", "As", "As", "As"], "cartesian_positions_angstrom": [[0.194, 5.314, -15.467], [-2.274, 4.163, -15.415], [1.446, 2.958, -15.372], [1.43, 8.801, -15.315], [-1.086, 1.744, -15.319], [0.113, 11.052, -15.23], [2.649, 6.489, -15.249], [-1.005, 7.56, -15.255], [-3.444, 6.466, -15.199], [3.832, 4.079, -15.087], [0.747, 1.259, -13.74], [-0.386, 3.57, -13.737], [1.877, 4.739, -13.707], [-1.616, 5.787, -13.65], [-0.349, 9.213, -13.608], [3.271, 8.37, -13.652], [0.946, 7.032, -13.427], [-4.267, 4.736, -13.347], [1.461, 7.44, -11.134], [1.577, 10.086, -11.145], [-1.569, 7.484, -10.97], [-1.472, 1.649, -10.95], [-1.464, 4.189, -10.945], [1.539, 1.688, -10.938], [-1.579, 10.028, -10.921], [-0.059, 8.761, -10.851], [-2.992, 2.915, -10.851], [1.519, 4.19, -10.888], [0.019, 2.913, -10.659], [3.029, 2.942, -10.649], [-1.516, 5.846, -10.07], [-4.538, 5.844, -10.072], [1.507, 5.864, -10.068], [4.557, 5.846, -10.024], [-3.033, 5.838, -9.025], [-0.001, 5.889, -9.022], [0.028, 0.026, -9.027], [3.016, 5.903, -9.018], [-3.058, 2.912, -8.928], [0.018, 8.733, -8.926], [0.004, 2.896, -8.785], [3.036, 2.9, -8.778], [1.519, 8.747, -7.854], [-1.561, 2.94, -7.829], [-1.476, 8.747, -7.824], [1.518, 2.945, -7.75], [-3.039, 5.753, -7.052], [-0.006, 5.764, -7.051], [0.009, 11.562, -7.051], [3.037, 5.767, -7.049], [-4.553, 4.542, -6.981], [4.569, 4.563, -6.995], [-1.529, 4.554, -6.983], [1.517, 4.575, -6.951], [1.517, 7.166, -6.889], [4.542, 7.152, -6.89], [-1.502, 7.153, -6.885], [-4.555, 7.133, -6.866], [-3.033, 5.964, -5.057], [-0.004, 0.156, -5.057], [-0.001, 5.965, -5.054], [3.041, 5.965, -5.055], [-3.038, 8.578, -4.931], [0.0, 2.77, -4.931], [0.0, 8.578, -4.931], [3.038, 8.578, -4.931], [-1.519, 7.369, -4.864], [1.519, 1.561, -4.864], [1.519, 7.369, -4.864], [-1.519, 1.561, -4.864], [-3.038, 4.38, -4.054], [0.0, 10.188, -4.054], [0.0, 4.38, -4.054], [3.038, 4.38, -4.054], [-1.519, 4.423, -3.02], [-4.557, 4.423, -3.02], [1.519, 4.423, -3.02], [4.557, 4.423, -3.02], [-1.519, 7.234, -2.931], [-4.557, 7.234, -2.931], [1.519, 7.234, -2.931], [4.557, 7.234, -2.931], [0.0, 7.276, -1.897], [-3.038, 7.276, -1.897], [3.038, 7.276, -1.897], [0.0, 1.469, -1.897], [-1.519, 4.288, -1.087], [1.519, 10.096, -1.087], [1.519, 4.288, -1.087], [-1.519, 10.096, -1.087], [0.0, 3.079, -1.02], [-3.038, 3.079, -1.02], [3.038, 3.079, -1.02], [0.0, 8.886, -1.02], [0.0, 5.69, -0.913], [-3.038, 5.69, -0.913], [3.038, 5.69, -0.913], [0.0, 11.498, -0.913], [-1.519, 4.504, 0.913], [-4.557, 4.504, 0.913], [1.519, 4.504, 0.913], [4.557, 4.504, 0.913], [-1.519, 7.116, 1.02], [-4.557, 7.116, 1.02], [1.519, 7.116, 1.02], [4.557, 7.116, 1.02], [0.0, 5.907, 1.087], [-3.038, 5.907, 1.087], [3.038, 5.907, 1.087], [0.0, 0.099, 1.087], [-1.519, 2.918, 1.897], [1.519, 8.726, 1.897], [1.519, 2.918, 1.897], [-1.519, 8.726, 1.897], [0.0, 2.961, 2.931], [-3.038, 2.961, 2.931], [3.038, 2.961, 2.931], [0.0, 8.769, 2.931], [0.0, 5.772, 3.02], [-3.038, 5.772, 3.02], [3.038, 5.772, 3.02], [0.0, 11.58, 3.02], [1.519, 5.814, 4.054], [-1.519, 5.814, 4.054], [4.557, 5.814, 4.054], [-4.557, 5.814, 4.054], [0.0, 2.826, 4.864], [3.038, 8.634, 4.864], [-3.038, 8.634, 4.864], [0.0, 8.634, 4.864], [1.519, 1.616, 4.931], [-1.519, 1.616, 4.931], [-1.519, 7.424, 4.931], [1.519, 7.424, 4.931], [1.524, 4.231, 5.06], [-1.524, 4.231, 5.06], [-1.521, 10.038, 5.058], [1.521, 10.038, 5.058], [-0.003, 3.058, 6.87], [-3.055, 3.04, 6.889], [3.054, 3.042, 6.892], [0.005, 8.837, 6.89], [0.004, 11.428, 6.959], [3.029, 5.629, 7.005], [-3.031, 5.637, 6.99], [-0.007, 5.651, 6.986], [1.508, 4.44, 7.048], [4.56, 4.428, 7.049], [-1.521, 4.439, 7.052], [-4.554, 4.429, 7.056], [0.004, 1.442, 7.759], [2.999, 7.256, 7.827], [-2.998, 7.254, 7.827], [0.003, 7.257, 7.852], [4.56, 7.285, 8.787], [-4.556, 7.301, 8.794], [1.502, 7.262, 8.927], [-1.499, 7.286, 8.922], [1.491, 4.358, 9.026], [-1.487, 10.099, 9.023], [-1.529, 4.352, 9.027], [1.518, 10.108, 9.033], [3.042, 4.35, 10.01], [-0.021, 4.35, 10.071], [0.015, 10.14, 10.089], [-3.042, 4.344, 10.08], [4.569, 7.251, 10.659], [-4.575, 7.282, 10.669], [1.571, 7.231, 10.849], [-1.56, 7.276, 10.837], [0.008, 0.199, 10.907], [3.096, 5.961, 10.936], [-0.02, 2.701, 10.938], [-3.085, 6.013, 10.939], [3.082, 8.505, 10.974], [-3.075, 8.56, 10.967], [-0.065, 5.916, 11.142], [0.054, 8.549, 11.145], [-1.82, 7.66, 13.694], [-0.383, 5.4, 13.347], [0.566, 8.925, 13.437], [1.816, 6.665, 13.648], [-3.003, 4.372, 13.63], [0.829, 3.065, 13.674], [3.082, 4.218, 13.663], [-0.598, 11.108, 13.692], [-4.207, 6.559, 13.736], [-1.152, 3.683, 15.126], [3.681, 6.073, 15.234], [2.482, 8.384, 15.229], [-0.016, 1.343, 15.264], [0.031, 7.121, 15.316], [-1.17, 9.431, 15.412], [-2.373, 5.985, 15.416], [1.262, 4.849, 15.377], [-3.591, 8.338, 15.517], [-4.866, 4.792, 15.412], [3.118, 4.338, 17.059], [-4.266, 6.564, 17.075], [0.657, 8.839, 17.058], [-0.568, 5.38, 17.031], [-1.802, 1.98, 16.921], [-1.727, 7.711, 17.171], [-2.98, 4.227, 17.071], [1.905, 6.622, 17.068], [0.517, 3.075, 17.062], [-0.618, 11.275, 17.088], [3.088, 4.239, 19.459], [-4.169, 6.583, 19.474], [0.642, 8.939, 19.461], [-0.556, 5.46, 19.43], [-1.764, 1.913, 19.373], [-1.787, 7.756, 19.58], [-2.985, 4.272, 19.519], [1.858, 6.588, 19.516], [0.691, 3.087, 19.505], [-0.561, 11.214, 19.529], [-1.176, 9.501, 21.265], [-2.379, 5.993, 21.245], [2.481, 8.322, 21.172], [1.256, 4.844, 21.182], [0.053, 1.349, 21.181], [-3.596, 8.322, 21.264], [-4.804, 4.848, 21.253], [0.036, 7.18, 21.231], [-1.158, 3.67, 21.151], [3.693, 6.0, 21.205], [3.069, 4.278, 22.92], [-4.21, 6.585, 22.934], [0.665, 8.907, 22.907], [-0.556, 5.404, 22.881], [-1.76, 1.939, 22.851], [-1.782, 7.739, 23.037], [-2.959, 4.22, 22.976], [1.862, 6.583, 22.954], [0.64, 3.106, 22.946], [-0.552, 11.263, 23.025], [3.2, 4.295, 25.358], [-4.19, 6.547, 25.382], [0.636, 8.9, 25.362], [-0.598, 5.486, 25.306], [-1.771, 1.928, 25.278], [-1.714, 7.77, 25.459], [-3.025, 4.302, 25.374], [1.926, 6.643, 25.348], [0.64, 3.055, 25.331], [-0.572, 11.175, 25.47]]}, "structure_relaxed_in_r2scan": {"lattice_angstrom": [[6.077, 5.808, 0.0], [-6.077, 5.808, 0.0], [1.129, -0.41, 42.609]], "species": ["Cu", "Cu", "Cu", "Cu", "Cu", "Cu", "Cu", "Cu", "Cu", "Cu", "As", "Cu", "As", "As", "As", "As", "Cu", "Cu", "O", "O", "O", "O", "O", "O", "O", "Ga", "Ga", "O", "Ga", "Ga", "Ga", "Ga", "Ga", "Ga", "O", "O", "O", "O", "O", "O", "O", "O", "Ga", "Ga", "Ga", "Ga", "Ga", "Ga", "Ga", "Ga", "O", "O", "O", "O", "O", "O", "O", "O", "O", "O", "O", "O", "O", "O", "O", "O", "Ga", "Ga", "Ga", "Ga", "Ga", "Ga", "Ga", "Ga", "O", "O", "O", "O", "O", "O", "O", "O", "Ga", "Ga", "Ga", "Ga", "Ga", "Ga", "Ga", "Ga", "O", "O", "O", "O", "O", "O", "O", "O", "O", "O", "O", "O", "O", "O", "O", "O", "Ga", "Ga", "Ga", "Ga", "Ga", "Ga", "Ga", "Ga", "O", "O", "O", "O", "O", "O", "O", "O", "Ga", "Ga", "Ga", "Ga", "Ga", "Ga", "Ga", "Ga", "O", "O", "O", "O", "O", "O", "O", "O", "O", "O", "O", "O", "O", "O", "O", "O", "Ga", "Ga", "Ga", "Ga", "Ga", "Ga", "Ga", "Ga", "O", "O", "O", "O", "O", "O", "O", "O", "Ga", "Ga", "Ga", "Ga", "Ga", "Ga", "Ga", "Ga", "O", "O", "O", "O", "O", "O", "O", "O", "As", "Cu", "Cu", "As", "As", "As", "Cu", "As", "Cu", "Cu", "Cu", "Cu", "Cu", "Cu", "Cu", "Cu", "Cu", "Cu", "Cu", "As", "As", "As", "As", "As", "Cu", "Cu", "Cu", "Cu", "Cu", "Cu", "Cu", "Cu", "Cu", "Cu", "As", "As", "As", "As", "As", "Cu", "Cu", "Cu", "Cu", "Cu", "Cu", "Cu", "Cu", "Cu", "Cu", "As", "As", "As", "As", "As", "Cu", "Cu", "Cu", "Cu", "Cu", "Cu", "Cu", "Cu", "Cu", "Cu", "As", "As", "As", "As", "As"], "cartesian_positions_angstrom": [[0.15, 5.265, -15.594], [-2.289, 4.138, -15.533], [1.468, 2.944, -15.438], [1.419, 8.813, -15.43], [-1.143, 1.714, -15.435], [0.072, 11.04, -15.332], [2.594, 6.453, -15.398], [-1.084, 7.546, -15.406], [-3.462, 6.442, -15.28], [3.804, 4.074, -15.202], [0.692, 1.241, -13.825], [-0.414, 3.526, -13.825], [1.836, 4.736, -13.775], [-1.623, 5.737, -13.736], [-0.38, 9.193, -13.702], [3.228, 8.332, -13.75], [0.76, 6.976, -13.717], [-4.279, 4.702, -13.454], [1.498, 7.48, -11.022], [1.57, 10.078, -11.119], [-1.554, 7.487, -10.942], [-1.479, 1.663, -10.928], [-1.476, 4.189, -10.916], [1.543, 1.693, -10.912], [-1.56, 10.019, -10.902], [-0.033, 8.755, -10.822], [-3.003, 2.917, -10.802], [1.52, 4.196, -10.842], [0.021, 2.925, -10.655], [3.034, 2.945, -10.646], [-1.515, 5.847, -10.056], [-4.539, 5.843, -10.072], [1.516, 5.874, -10.042], [4.562, 5.847, -10.032], [-3.035, 5.841, -9.004], [-0.002, 5.886, -8.993], [0.026, 0.031, -9.01], [3.035, 5.894, -8.99], [-3.048, 2.926, -8.879], [0.018, 8.743, -8.889], [0.004, 2.901, -8.771], [3.044, 2.906, -8.764], [1.52, 8.752, -7.837], [-1.549, 2.946, -7.811], [-1.476, 8.754, -7.812], [1.523, 2.95, -7.754], [-3.038, 5.755, -7.05], [-0.002, 5.764, -7.046], [0.011, 11.564, -7.051], [3.044, 5.764, -7.045], [-4.552, 4.546, -6.954], [4.572, 4.562, -6.96], [-1.525, 4.557, -6.952], [1.52, 4.573, -6.93], [1.518, 7.164, -6.869], [4.55, 7.153, -6.867], [-1.504, 7.154, -6.866], [-4.555, 7.138, -6.852], [-3.033, 5.97, -5.037], [-0.001, 0.162, -5.037], [0.001, 5.972, -5.034], [3.041, 5.971, -5.036], [-3.038, 8.578, -4.931], [0.0, 2.77, -4.931], [0.0, 8.578, -4.931], [3.038, 8.578, -4.931], [-1.519, 7.369, -4.864], [1.519, 1.561, -4.864], [1.519, 7.369, -4.864], [-1.519, 1.561, -4.864], [-3.038, 4.38, -4.054], [0.0, 10.188, -4.054], [0.0, 4.38, -4.054], [3.038, 4.38, -4.054], [-1.519, 4.423, -3.02], [-4.557, 4.423, -3.02], [1.519, 4.423, -3.02], [4.557, 4.423, -3.02], [-1.519, 7.234, -2.931], [-4.557, 7.234, -2.931], [1.519, 7.234, -2.931], [4.557, 7.234, -2.931], [0.0, 7.276, -1.897], [-3.038, 7.276, -1.897], [3.038, 7.276, -1.897], [0.0, 1.469, -1.897], [-1.519, 4.288, -1.087], [1.519, 10.096, -1.087], [1.519, 4.288, -1.087], [-1.519, 10.096, -1.087], [0.0, 3.079, -1.02], [-3.038, 3.079, -1.02], [3.038, 3.079, -1.02], [0.0, 8.886, -1.02], [0.0, 5.69, -0.913], [-3.038, 5.69, -0.913], [3.038, 5.69, -0.913], [0.0, 11.498, -0.913], [-1.519, 4.504, 0.913], [-4.557, 4.504, 0.913], [1.519, 4.504, 0.913], [4.557, 4.504, 0.913], [-1.519, 7.116, 1.02], [-4.557, 7.116, 1.02], [1.519, 7.116, 1.02], [4.557, 7.116, 1.02], [0.0, 5.907, 1.087], [-3.038, 5.907, 1.087], [3.038, 5.907, 1.087], [0.0, 0.099, 1.087], [-1.519, 2.918, 1.897], [1.519, 8.726, 1.897], [1.519, 2.918, 1.897], [-1.519, 8.726, 1.897], [0.0, 2.961, 2.931], [-3.038, 2.961, 2.931], [3.038, 2.961, 2.931], [0.0, 8.769, 2.931], [0.0, 5.772, 3.02], [-3.038, 5.772, 3.02], [3.038, 5.772, 3.02], [0.0, 11.58, 3.02], [1.519, 5.814, 4.054], [-1.519, 5.814, 4.054], [4.557, 5.814, 4.054], [-4.557, 5.814, 4.054], [0.0, 2.826, 4.864], [3.038, 8.634, 4.864], [-3.038, 8.634, 4.864], [0.0, 8.634, 4.864], [1.519, 1.616, 4.931], [-1.519, 1.616, 4.931], [-1.519, 7.424, 4.931], [1.519, 7.424, 4.931], [1.521, 4.224, 5.036], [-1.524, 4.224, 5.037], [-1.521, 10.031, 5.036], [1.519, 10.03, 5.034], [-0.003, 3.058, 6.85], [-3.055, 3.039, 6.865], [3.049, 3.042, 6.866], [0.004, 8.837, 6.868], [0.002, 11.429, 6.924], [3.026, 5.631, 6.959], [-3.033, 5.638, 6.948], [-0.006, 5.65, 6.95], [1.508, 4.44, 7.04], [4.557, 4.43, 7.039], [-1.521, 4.44, 7.043], [-4.554, 4.429, 7.043], [-0.001, 1.436, 7.745], [2.994, 7.248, 7.809], [-3.004, 7.247, 7.806], [0.001, 7.25, 7.835], [4.553, 7.276, 8.754], [-4.558, 7.292, 8.762], [1.501, 7.251, 8.893], [-1.506, 7.271, 8.879], [1.489, 4.359, 8.995], [-1.502, 10.105, 8.984], [-1.529, 4.352, 8.992], [1.521, 10.11, 8.993], [3.036, 4.345, 9.998], [-0.023, 4.348, 10.051], [0.009, 10.124, 10.049], [-3.043, 4.343, 10.054], [4.566, 7.24, 10.634], [-4.578, 7.268, 10.644], [1.561, 7.238, 10.827], [-1.557, 7.274, 10.801], [0.008, 0.188, 10.843], [3.088, 5.964, 10.898], [-0.028, 2.688, 10.878], [-3.082, 6.008, 10.901], [3.08, 8.502, 10.926], [-3.08, 8.543, 10.915], [-0.069, 5.909, 11.117], [0.032, 8.518, 11.04], [-1.799, 7.694, 13.702], [-0.339, 5.422, 13.349], [0.644, 8.96, 13.62], [1.837, 6.69, 13.673], [-3.068, 4.37, 13.659], [0.847, 3.081, 13.671], [3.102, 4.241, 13.716], [-0.585, 11.139, 13.717], [-4.202, 6.59, 13.771], [-1.163, 3.714, 15.137], [3.692, 6.076, 15.321], [2.51, 8.385, 15.324], [-0.019, 1.377, 15.318], [0.01, 7.118, 15.348], [-1.16, 9.461, 15.47], [-2.367, 6.002, 15.433], [1.25, 4.86, 15.388], [-3.584, 8.358, 15.54], [-4.853, 4.84, 15.489], [3.091, 4.337, 17.146], [-4.24, 6.59, 17.175], [0.649, 8.869, 17.148], [-0.556, 5.399, 17.1], [-1.789, 2.006, 17.01], [-1.746, 7.724, 17.209], [-2.974, 4.26, 17.131], [1.86, 6.619, 17.108], [0.54, 3.108, 17.1], [-0.602, 11.302, 17.147], [3.104, 4.229, 19.546], [-4.162, 6.602, 19.576], [0.662, 8.943, 19.546], [-0.558, 5.466, 19.497], [-1.777, 1.899, 19.439], [-1.766, 7.754, 19.635], [-2.997, 4.296, 19.578], [1.869, 6.6, 19.573], [0.701, 3.087, 19.562], [-0.57, 11.209, 19.585], [-1.16, 9.5, 21.335], [-2.375, 6.01, 21.324], [2.487, 8.336, 21.249], [1.26, 4.846, 21.244], [0.045, 1.351, 21.248], [-3.584, 8.334, 21.357], [-4.812, 4.85, 21.337], [0.049, 7.178, 21.297], [-1.166, 3.674, 21.209], [3.699, 6.013, 21.277], [3.083, 4.306, 23.01], [-4.218, 6.594, 23.042], [0.672, 8.886, 23.018], [-0.561, 5.395, 22.965], [-1.762, 1.96, 22.958], [-1.76, 7.752, 23.109], [-2.969, 4.226, 23.04], [1.858, 6.582, 23.005], [0.609, 3.106, 22.999], [-0.564, 11.276, 23.089], [3.182, 4.255, 25.45], [-4.168, 6.569, 25.524], [0.68, 8.922, 25.483], [-0.573, 5.471, 25.384], [-1.773, 1.934, 25.386], [-1.72, 7.762, 25.522], [-3.007, 4.316, 25.441], [1.908, 6.64, 25.405], [0.696, 3.058, 25.391], [-0.562, 11.18, 25.525]]}}, {"contact_face": "(100)", "contact_strains_percent": [3.5, 2.5], "area_angstrom2": 70.6, "formula": "As28Cu48Ga64O96", "electron_barrier_eV": 1.02, "hole_barrier_eV": 3.16, "interface_energy_J_per_m2": 1.21, "rough_electron_barriers_at_the_semiconductors_upper_and_lower_faces_from_the_field_in_its_middle_eV": [0.96, 1.09], "k_mesh": [4, 2, 1], "largest_force_eV_per_angstrom": 0.083, "relaxation_settled": true, "thickest_mixed_layer_angstrom": 0.0, "contact_atoms": 76, "contact_atoms_over_3.6_angstrom_from_the_semiconductors": 66, "structure_from_the_learned_potential": {"lattice_angstrom": [[6.077, 0.0, 0.0], [0.0, 11.616, 0.0], [-1.898, -1.056, 41.688]], "species": ["As", "Cu", "As", "Cu", "Cu", "Cu", "As", "Cu", "Cu", "Cu", "Cu", "Cu", "As", "As", "As", "As", "O", "O", "O", "O", "O", "O", "O", "O", "Ga", "Ga", "Ga", "Ga", "Ga", "Ga", "Ga", "Ga", "O", "O", "O", "O", "O", "O", "O", "O", "Ga", "Ga", "Ga", "Ga", "Ga", "Ga", "Ga", "Ga", "O", "O", "O", "O", "O", "O", "O", "O", "O", "O", "O", "O", "O", "O", "O", "O", "Ga", "Ga", "Ga", "Ga", "Ga", "Ga", "Ga", "Ga", "O", "O", "O", "O", "O", "O", "O", "O", "Ga", "Ga", "Ga", "Ga", "Ga", "Ga", "Ga", "Ga", "O", "O", "O", "O", "O", "O", "O", "O", "O", "O", "O", "O", "O", "O", "O", "O", "Ga", "Ga", "Ga", "Ga", "Ga", "Ga", "Ga", "Ga", "O", "O", "O", "O", "O", "O", "O", "O", "Ga", "Ga", "Ga", "Ga", "Ga", "Ga", "Ga", "Ga", "O", "O", "O", "O", "O", "O", "O", "O", "O", "O", "O", "O", "O", "O", "O", "O", "Ga", "Ga", "Ga", "Ga", "Ga", "Ga", "Ga", "Ga", "O", "O", "O", "O", "O", "O", "O", "O", "Ga", "Ga", "Ga", "Ga", "Ga", "Ga", "Ga", "O", "O", "Ga", "O", "O", "O", "O", "O", "O", "Cu", "Cu", "As", "As", "As", "Cu", "Cu", "As", "As", "Cu", "As", "Cu", "Cu", "Cu", "Cu", "As", "As", "As", "Cu", "Cu", "Cu", "Cu", "Cu", "Cu", "As", "As", "As", "Cu", "Cu", "Cu", "Cu", "Cu", "Cu", "As", "As", "As", "Cu", "Cu", "Cu", "Cu", "Cu", "Cu", "As", "As", "As", "Cu", "Cu", "Cu", "Cu", "Cu", "Cu", "As", "As", "As", "Cu", "Cu", "Cu", "Cu", "Cu", "Cu"], "cartesian_positions_angstrom": [[3.09, 5.372, -15.771], [4.494, -0.206, -15.481], [3.048, 1.68, -15.197], [4.814, 3.51, -15.573], [5.012, 7.055, -15.746], [0.505, 1.634, -15.388], [3.299, 9.214, -15.675], [1.553, 7.591, -15.542], [1.81, 11.107, -15.336], [5.611, 9.324, -14.878], [0.959, 5.383, -14.64], [4.724, 1.544, -13.38], [0.121, -0.316, -13.713], [0.241, 3.386, -13.656], [4.68, 5.435, -13.687], [0.201, 7.447, -13.604], [4.512, 1.643, -11.193], [1.53, 1.7, -11.022], [4.552, 9.992, -10.994], [1.522, 10.007, -10.973], [4.548, 7.482, -10.94], [1.545, 7.499, -10.938], [1.555, 4.244, -10.946], [4.545, 4.193, -10.907], [6.103, 2.98, -10.803], [6.077, 8.747, -10.709], [3.021, 2.957, -10.708], [3.043, 8.753, -10.674], [4.548, 0.035, -10.14], [1.512, 0.054, -10.11], [4.56, 5.855, -10.029], [1.535, 5.87, -10.034], [3.044, 0.08, -9.072], [6.056, 0.085, -9.08], [6.086, 5.864, -9.005], [3.047, 5.866, -8.988], [-0.005, 2.893, -8.889], [-0.002, 8.728, -8.819], [3.046, 2.884, -8.836], [3.041, 8.733, -8.796], [4.573, 2.946, -7.817], [1.507, 2.941, -7.829], [4.564, 8.756, -7.776], [1.514, 8.756, -7.782], [3.037, 11.584, -7.079], [6.071, 11.586, -7.076], [0.004, 5.76, -7.043], [3.04, 5.751, -7.039], [1.514, 10.393, -6.991], [4.557, 10.389, -6.976], [4.567, 4.554, -6.966], [1.516, 4.548, -6.974], [4.562, 1.348, -6.887], [1.511, 1.347, -6.894], [4.562, 7.148, -6.864], [1.518, 7.15, -6.866], [0.003, 5.964, -5.049], [0.001, 0.159, -5.057], [3.039, 5.963, -5.052], [3.037, 0.159, -5.061], [0.0, 8.578, -4.931], [0.0, 2.77, -4.931], [3.038, 8.578, -4.931], [3.038, 2.77, -4.931], [1.519, 7.369, -4.864], [1.519, 1.561, -4.864], [4.557, 7.369, -4.864], [4.557, 1.561, -4.864], [0.0, 4.38, -4.054], [0.0, 10.188, -4.054], [3.038, 4.38, -4.054], [3.038, 10.188, -4.054], [1.519, 4.423, -3.02], [1.519, 10.231, -3.02], [4.557, 4.423, -3.02], [4.557, 10.231, -3.02], [1.519, 7.234, -2.931], [1.519, 1.426, -2.931], [4.557, 7.234, -2.931], [4.557, 1.426, -2.931], [3.038, 7.276, -1.897], [3.038, 1.469, -1.897], [0.0, 7.276, -1.897], [0.0, 1.469, -1.897], [1.519, 4.288, -1.087], [1.519, 10.096, -1.087], [4.557, 4.288, -1.087], [4.557, 10.096, -1.087], [3.038, 3.079, -1.02], [3.038, 8.886, -1.02], [0.0, 3.079, -1.02], [0.0, 8.886, -1.02], [3.038, 5.69, -0.913], [3.038, 11.498, -0.913], [0.0, 5.69, -0.913], [0.0, 11.498, -0.913], [1.519, 4.504, 0.913], [1.519, 10.312, 0.913], [4.557, 4.504, 0.913], [4.557, 10.312, 0.913], [1.519, 7.116, 1.02], [1.519, 1.308, 1.02], [4.557, 7.116, 1.02], [4.557, 1.308, 1.02], [3.038, 5.907, 1.087], [3.038, 0.099, 1.087], [0.0, 5.907, 1.087], [0.0, 0.099, 1.087], [1.519, 2.918, 1.897], [1.519, 8.726, 1.897], [4.557, 2.918, 1.897], [4.557, 8.726, 1.897], [3.038, 2.961, 2.931], [3.038, 8.769, 2.931], [0.0, 2.961, 2.931], [0.0, 8.769, 2.931], [3.038, 5.772, 3.02], [3.038, 11.58, 3.02], [0.0, 5.772, 3.02], [0.0, 11.58, 3.02], [4.557, 5.814, 4.054], [4.557, 0.006, 4.054], [1.519, 5.814, 4.054], [1.519, 0.006, 4.054], [3.038, 2.826, 4.864], [3.038, 8.634, 4.864], [0.0, 2.826, 4.864], [0.0, 8.634, 4.864], [4.557, 1.616, 4.931], [4.557, 7.424, 4.931], [1.519, 1.616, 4.931], [1.519, 7.424, 4.931], [4.561, 4.228, 5.052], [4.558, 10.038, 5.06], [1.518, 4.229, 5.056], [1.516, 10.04, 5.066], [3.047, 3.038, 6.874], [6.074, 3.034, 6.884], [3.042, 8.854, 6.888], [6.067, 8.857, 6.894], [3.044, 5.638, 6.961], [6.07, 5.638, 6.977], [3.041, 11.434, 6.991], [6.069, 11.43, 7.01], [1.52, 4.44, 7.032], [4.557, 4.43, 7.04], [1.518, 10.24, 7.071], [4.551, 10.234, 7.07], [3.049, 7.249, 7.802], [3.06, 1.446, 7.807], [6.058, 7.255, 7.811], [6.072, 1.442, 7.826], [1.52, 7.314, 8.815], [1.537, 1.444, 8.835], [4.548, 7.303, 8.872], [4.557, 1.451, 8.883], [1.532, 4.314, 8.974], [4.555, 4.319, 9.005], [1.518, 10.142, 9.071], [4.533, 10.142, 9.088], [0.017, 4.345, 10.007], [3.033, 4.333, 10.035], [6.068, 10.153, 10.119], [3.021, 10.166, 10.122], [1.486, 7.226, 10.684], [1.513, 1.474, 10.71], [4.579, 7.197, 10.781], [3.001, 5.99, 10.889], [0.03, 5.958, 10.917], [4.6, 1.502, 10.798], [0.049, 2.743, 10.938], [3.028, 2.708, 10.958], [-0.0, 8.494, 11.005], [0.024, 0.197, 10.991], [2.979, 8.54, 11.112], [3.014, 0.158, 11.139], [3.098, 8.603, 13.159], [3.258, 0.307, 13.235], [4.336, 6.458, 13.467], [4.802, 2.16, 13.567], [4.975, 10.044, 13.677], [4.725, 4.315, 14.575], [0.178, 6.371, 14.837], [1.132, 8.547, 14.642], [1.411, 0.576, 14.845], [2.986, 2.449, 15.085], [1.2, 4.213, 15.173], [2.952, 10.212, 15.094], [2.694, 6.171, 15.163], [5.039, 0.385, 15.213], [4.493, 8.171, 15.285], [4.676, 2.315, 16.988], [4.551, 6.301, 16.951], [4.615, 10.093, 16.948], [1.096, 2.281, 16.788], [0.989, 5.928, 17.116], [0.968, 10.322, 16.572], [3.069, 4.262, 16.944], [2.439, 8.166, 16.833], [2.946, 0.418, 16.939], [1.169, 4.083, 18.749], [1.038, 8.051, 18.776], [1.15, 0.341, 18.718], [2.867, 2.256, 18.771], [2.849, 6.189, 18.758], [2.738, 10.02, 18.665], [4.787, 4.219, 18.831], [4.617, 8.167, 18.68], [4.753, 0.446, 18.817], [4.564, 2.27, 20.662], [4.563, 6.192, 20.51], [4.533, 10.056, 20.536], [0.972, 2.184, 20.598], [0.959, 6.095, 20.47], [0.943, 10.076, 20.546], [2.876, 4.194, 20.554], [2.803, 8.14, 20.536], [2.837, 0.333, 20.6], [1.126, 4.212, 22.314], [1.129, 8.112, 22.383], [1.095, 0.329, 22.484], [2.75, 2.255, 22.454], [2.784, 6.174, 22.263], [2.823, 10.062, 22.359], [4.738, 4.238, 22.383], [4.73, 8.176, 22.351], [4.672, 0.4, 22.535], [4.548, 2.29, 24.236], [4.636, 6.203, 23.956], [4.482, 10.144, 24.279], [0.932, 2.214, 24.537], [1.13, 6.21, 24.193], [1.002, 9.935, 24.139], [2.899, 4.224, 24.101], [2.982, 8.125, 24.16], [2.773, 0.419, 24.345]]}, "structure_relaxed_in_r2scan": {"lattice_angstrom": [[6.077, 0.0, 0.0], [0.0, 11.616, 0.0], [-1.857, -1.053, 41.842]], "species": ["As", "Cu", "As", "Cu", "Cu", "Cu", "As", "Cu", "Cu", "Cu", "Cu", "Cu", "As", "As", "As", "As", "O", "O", "O", "O", "O", "O", "O", "O", "Ga", "Ga", "Ga", "Ga", "Ga", "Ga", "Ga", "Ga", "O", "O", "O", "O", "O", "O", "O", "O", "Ga", "Ga", "Ga", "Ga", "Ga", "Ga", "Ga", "Ga", "O", "O", "O", "O", "O", "O", "O", "O", "O", "O", "O", "O", "O", "O", "O", "O", "Ga", "Ga", "Ga", "Ga", "Ga", "Ga", "Ga", "Ga", "O", "O", "O", "O", "O", "O", "O", "O", "Ga", "Ga", "Ga", "Ga", "Ga", "Ga", "Ga", "Ga", "O", "O", "O", "O", "O", "O", "O", "O", "O", "O", "O", "O", "O", "O", "O", "O", "Ga", "Ga", "Ga", "Ga", "Ga", "Ga", "Ga", "Ga", "O", "O", "O", "O", "O", "O", "O", "O", "Ga", "Ga", "Ga", "Ga", "Ga", "Ga", "Ga", "Ga", "O", "O", "O", "O", "O", "O", "O", "O", "O", "O", "O", "O", "O", "O", "O", "O", "Ga", "Ga", "Ga", "Ga", "Ga", "Ga", "Ga", "Ga", "O", "O", "O", "O", "O", "O", "O", "O", "Ga", "Ga", "Ga", "Ga", "Ga", "Ga", "Ga", "O", "O", "Ga", "O", "O", "O", "O", "O", "O", "Cu", "Cu", "As", "As", "As", "Cu", "Cu", "As", "As", "Cu", "As", "Cu", "Cu", "Cu", "Cu", "As", "As", "As", "Cu", "Cu", "Cu", "Cu", "Cu", "Cu", "As", "As", "As", "Cu", "Cu", "Cu", "Cu", "Cu", "Cu", "As", "As", "As", "Cu", "Cu", "Cu", "Cu", "Cu", "Cu", "As", "As", "As", "Cu", "Cu", "Cu", "Cu", "Cu", "Cu", "As", "As", "As", "Cu", "Cu", "Cu", "Cu", "Cu", "Cu"], "cartesian_positions_angstrom": [[3.07, 5.344, -15.915], [4.463, -0.292, -15.66], [3.022, 1.663, -15.564], [4.861, 3.554, -15.739], [4.991, 7.028, -15.807], [0.509, 1.621, -15.728], [3.27, 9.154, -15.706], [1.494, 7.571, -15.642], [1.805, 11.088, -15.462], [5.521, 9.269, -14.845], [0.95, 5.325, -14.734], [4.729, 1.58, -13.911], [0.095, -0.289, -13.888], [0.229, 3.326, -13.763], [4.616, 5.392, -13.789], [0.171, 7.353, -13.673], [4.53, 1.68, -11.044], [1.532, 1.694, -10.98], [4.55, 10.006, -10.943], [1.519, 10.009, -10.937], [4.544, 7.497, -10.912], [1.536, 7.504, -10.906], [1.545, 4.226, -10.921], [4.542, 4.215, -10.903], [6.082, 2.957, -10.8], [6.074, 8.754, -10.697], [3.032, 2.949, -10.699], [3.039, 8.76, -10.67], [4.551, 0.056, -10.101], [1.515, 0.056, -10.088], [4.555, 5.859, -10.028], [1.528, 5.859, -10.04], [3.038, 0.068, -9.027], [6.067, 0.071, -9.032], [6.082, 5.872, -8.989], [3.039, 5.872, -8.974], [-0.004, 2.909, -8.864], [-0.003, 8.735, -8.798], [3.04, 2.905, -8.811], [3.038, 8.739, -8.781], [4.571, 2.951, -7.814], [1.504, 2.948, -7.821], [4.56, 8.763, -7.773], [1.514, 8.761, -7.776], [3.036, 11.582, -7.068], [6.073, 11.583, -7.067], [0.001, 5.761, -7.044], [3.038, 5.752, -7.04], [1.515, 10.386, -6.949], [4.557, 10.385, -6.942], [4.563, 4.556, -6.943], [1.514, 4.554, -6.947], [4.561, 1.35, -6.869], [1.512, 1.349, -6.871], [4.56, 7.151, -6.851], [1.517, 7.151, -6.851], [0.0, 5.971, -5.03], [-0.0, 0.166, -5.034], [3.038, 5.969, -5.034], [3.037, 0.166, -5.038], [0.0, 8.578, -4.931], [0.0, 2.77, -4.931], [3.038, 8.578, -4.931], [3.038, 2.77, -4.931], [1.519, 7.369, -4.864], [1.519, 1.561, -4.864], [4.557, 7.369, -4.864], [4.557, 1.561, -4.864], [0.0, 4.38, -4.054], [0.0, 10.188, -4.054], [3.038, 4.38, -4.054], [3.038, 10.188, -4.054], [1.519, 4.423, -3.02], [1.519, 10.231, -3.02], [4.557, 4.423, -3.02], [4.557, 10.231, -3.02], [1.519, 7.234, -2.931], [1.519, 1.426, -2.931], [4.557, 7.234, -2.931], [4.557, 1.426, -2.931], [3.038, 7.276, -1.897], [3.038, 1.469, -1.897], [0.0, 7.276, -1.897], [0.0, 1.469, -1.897], [1.519, 4.288, -1.087], [1.519, 10.096, -1.087], [4.557, 4.288, -1.087], [4.557, 10.096, -1.087], [3.038, 3.079, -1.02], [3.038, 8.886, -1.02], [0.0, 3.079, -1.02], [0.0, 8.886, -1.02], [3.038, 5.69, -0.913], [3.038, 11.498, -0.913], [0.0, 5.69, -0.913], [0.0, 11.498, -0.913], [1.519, 4.504, 0.913], [1.519, 10.312, 0.913], [4.557, 4.504, 0.913], [4.557, 10.312, 0.913], [1.519, 7.116, 1.02], [1.519, 1.308, 1.02], [4.557, 7.116, 1.02], [4.557, 1.308, 1.02], [3.038, 5.907, 1.087], [3.038, 0.099, 1.087], [0.0, 5.907, 1.087], [0.0, 0.099, 1.087], [1.519, 2.918, 1.897], [1.519, 8.726, 1.897], [4.557, 2.918, 1.897], [4.557, 8.726, 1.897], [3.038, 2.961, 2.931], [3.038, 8.769, 2.931], [0.0, 2.961, 2.931], [0.0, 8.769, 2.931], [3.038, 5.772, 3.02], [3.038, 11.58, 3.02], [0.0, 5.772, 3.02], [0.0, 11.58, 3.02], [4.557, 5.814, 4.054], [4.557, 0.006, 4.054], [1.519, 5.814, 4.054], [1.519, 0.006, 4.054], [3.038, 2.826, 4.864], [3.038, 8.634, 4.864], [0.0, 2.826, 4.864], [0.0, 8.634, 4.864], [4.557, 1.616, 4.931], [4.557, 7.424, 4.931], [1.519, 1.616, 4.931], [1.519, 7.424, 4.931], [4.558, 4.223, 5.029], [4.554, 10.032, 5.037], [1.515, 4.224, 5.035], [1.514, 10.034, 5.046], [3.045, 3.038, 6.854], [6.066, 3.034, 6.862], [3.04, 8.854, 6.868], [6.061, 8.857, 6.874], [3.042, 5.644, 6.931], [6.064, 5.645, 6.943], [3.037, 11.44, 6.964], [6.06, 11.436, 6.982], [1.516, 4.445, 7.026], [4.554, 4.432, 7.037], [1.512, 10.245, 7.071], [4.546, 10.235, 7.072], [3.05, 7.246, 7.806], [3.055, 1.445, 7.812], [6.046, 7.253, 7.815], [6.052, 1.441, 7.831], [1.514, 7.319, 8.789], [1.523, 1.441, 8.807], [4.543, 7.303, 8.869], [4.545, 1.452, 8.884], [1.519, 4.313, 8.939], [4.551, 4.322, 8.975], [1.511, 10.143, 9.036], [4.52, 10.141, 9.058], [0.01, 4.337, 9.996], [3.021, 4.333, 10.01], [6.059, 10.152, 10.095], [3.009, 10.161, 10.113], [1.484, 7.234, 10.668], [1.498, 1.466, 10.692], [4.57, 7.194, 10.812], [2.98, 5.993, 10.825], [0.037, 5.958, 10.865], [4.574, 1.497, 10.836], [0.041, 2.732, 10.9], [2.999, 2.709, 10.904], [0.001, 8.498, 10.961], [0.009, 0.192, 10.953], [2.968, 8.541, 11.089], [2.982, 0.163, 11.089], [3.089, 8.561, 13.205], [3.229, 0.306, 13.276], [4.418, 6.486, 13.41], [4.74, 2.223, 13.545], [4.874, 10.146, 13.669], [3.774, 4.336, 14.164], [0.153, 6.23, 14.843], [1.275, 8.384, 14.827], [1.372, 0.461, 14.918], [2.978, 2.25, 15.14], [1.428, 4.191, 14.987], [2.974, 10.194, 15.16], [2.69, 6.361, 15.112], [5.015, 0.474, 15.259], [4.701, 8.223, 15.259], [4.676, 2.334, 17.021], [4.643, 6.264, 16.941], [4.708, 10.137, 16.945], [1.06, 2.375, 16.732], [1.074, 5.924, 17.059], [1.061, 10.189, 16.731], [3.085, 4.297, 16.878], [2.69, 8.158, 16.927], [2.894, 0.419, 16.988], [1.127, 4.163, 18.753], [1.104, 8.094, 18.76], [1.131, 0.359, 18.754], [2.818, 2.315, 18.764], [2.891, 6.208, 18.759], [2.888, 10.073, 18.738], [4.727, 4.262, 18.821], [4.679, 8.135, 18.652], [4.708, 0.504, 18.821], [4.585, 2.34, 20.627], [4.624, 6.21, 20.512], [4.607, 10.08, 20.626], [1.004, 2.254, 20.613], [1.025, 6.138, 20.506], [1.024, 10.044, 20.513], [2.838, 4.229, 20.576], [2.886, 8.158, 20.54], [2.841, 0.364, 20.593], [1.134, 4.233, 22.403], [1.138, 8.094, 22.386], [1.085, 0.372, 22.47], [2.828, 2.292, 22.418], [2.828, 6.209, 22.301], [2.827, 10.088, 22.389], [4.754, 4.354, 22.343], [4.724, 8.178, 22.414], [4.649, 0.379, 22.496], [4.601, 2.294, 24.194], [4.627, 6.236, 24.039], [4.548, 10.138, 24.301], [1.026, 2.28, 24.394], [1.18, 6.22, 24.264], [0.993, 9.879, 24.152], [2.967, 4.237, 24.128], [2.955, 8.148, 24.217], [2.766, 0.383, 24.295]]}}], "notes_on_the_results": {"notes": ["the valence edge is the highest level on the k-mesh, without spin–orbit coupling, so the gap and the hole barrier may be a little over this method's converged values"]}, "run_times": ["structure search with the learned potential PET-MAD, 2 runs (236 to 247 atoms): 824 to 1,222 s each on 16 vCPUs (AMD EPYC, Intel Xeon).", "r²SCAN relaxation, 2 runs (236 to 247 atoms): 1,622 to 2,272 s each on 16 vCPUs (Intel Xeon).", "r²SCAN single point (247 atoms): 2,407 s on 60 vCPUs (Intel Xeon).", "r²SCAN single point (236 atoms): 297 s on 16 vCPUs (Intel Xeon)."]}